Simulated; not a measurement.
{"formula": "Mn2FeGe", "space_group": "P4/mmm", "property": "magnetic ground state among collinear orders", "method": {"name": "r²SCAN", "program": "dft", "known_error": "On metals of V to Ni other than oxides and halides in our tests, it told rightly whether a magnet has a net moment or is an antiferromagnet in 82 of 96, made strong magnets' net moments 14% too large on average, and gave moments to 13 of 22 that have no magnetic order. Its competing phases and elements may have used one too. Put on one zero, their energies agreed within 0.13 meV per atom in nine of ten, but about one magnetic run in fifty ended in another state."}, "notes": ["The moments are spins alone, and a site's is that within a sphere whose radius is about 0.4 of its atom's shortest bond.", "r²SCAN puts the magnetic metals Cr, Fe and Co too low in energy beside many of their compounds, so one that has been made can seem unstable, most of all where that element is among its competing phases.", "r²SCAN can give a metal moments that are too large, or that the real one lacks, and can choose the wrong order.", "r²SCAN's large moments on Mn made several metals' volumes over 5% too large in our tests."], "caution": "Some of these results are doubtful; see the notes after them.", "structure": {"cell": {"a": 3.826, "c": 3.589}, "sites": [["Mn", "2e", 0, 0.5, 0.5], ["Fe", "1a", 0, 0, 0], ["Ge", "1c", 0.5, 0.5, 0]], "relaxed_in": "r²SCAN", "starting_structure": "a calculated one from the Alexandria database"}, "values": {"magnetic_order": "antiferromagnetic", "kind_of_order_is_decided_in_this_method": true, "net_moment_μB_per_formula_unit": 0.0, "site_moments_μB": {"Mn": [3.41, -3.41, 3.27, -3.27], "Fe": [2.54, -2.54], "Ge": [0.08, -0.08]}, "list_of_orders": [{"order": "the ground state's order (spins opposed in 1/4 of the Fe–Mn pairs at 2.62 Å, half of the Mn–Mn pairs at 2.71 Å and none at 3.59 Å)", "energy_meV_per_magnetic_atom": -34}, {"order": "parallel spins", "energy_meV_per_magnetic_atom": 0}, {"order": "spins opposed in half of the Fe–Mn pairs at 2.62 Å, all of the Mn–Mn pairs at 2.71 Å and none at 3.59 Å", "energy_meV_per_magnetic_atom": 4.5}, {"order": "Fe opposed to Mn (spins opposed in all of the Fe–Mn pairs at 2.62 Å, none of the Mn–Mn pairs at 2.71 Å and none at 3.59 Å)", "energy_meV_per_magnetic_atom": 179}]}, "ground_state": {"method": "r²SCAN", "program": "dft", "energy_above_hull_meV_per_atom": 28}, "notes_on_the_results": {"notes": ["By their coarse meshes of k-points, the list's energies can be several meV off.", "Spins are opposed in 1/4 of the Fe–Mn pairs at 2.62 Å and in half of the Mn–Mn pairs at 2.71 Å. The spins form (100) layers 1.9 Å apart, two up and two down.", "This is the lowest state found from 20 collinear starts. The list's distances and energies, per Mn or Fe atom, are from rougher runs with fewer k-points, on one structure close to the final one. With the two compared states relaxed and with the full k-points, this state lies 31 meV per Mn or Fe atom below parallel spins. The list leaves out further states, from +44 up.", "In its magnetic order, a distortion strains the crystal by up to 1.4% and shifts atoms by up to 0.06 Å, which is averaged out in the structure that is given."]}}